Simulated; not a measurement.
{"formula": "CrTe3", "space_group": "P2_1/c", "property": "surface energy and band edges", "of": {"face": "(1 0 0)", "termination": "Te, with 2 Te at 0.31 Å beneath it as cut"}, "method": {"name": "r²SCAN+rVV10 on a slab, with HSE06 for the band edges that are marked so", "program": "dft", "known_error": "Magnets with a gap are untested, and on ten faces of other crystals ionisation energies were on average 0.8 eV too low in r²SCAN and 0.4 eV off in HSE06, and up to 1.7 and 1.1 too low."}, "notes": ["The slab was started in the crystal's magnetic order, and no other was tried at the face.", "Layers, chains or molecules can stay where the learned potential left them, with forces under the limit, so the outer atoms' moves are unsure.", "The moments are sizes, for each element's outermost atoms, however deep those lie. Each is within a sphere whose radius is about 0.4 of its atom's shortest bond, so a change in that bond at the face changes the value by that alone.", "The cut breaks no bond between nearest neighbours.", "The slab's atoms weren't shaken in DFT, so any distortion that orders the orbitals at the face may have been missed. In our tests with a U on six faces whose ions have a choice of orbitals, shaking lowered two surface energies, by 12 and 23%.", "The slab is bare and stoichiometric. A learned potential (PET-OMat) chose its cut and starting positions, from which r²SCAN+rVV10 relaxed it, with its middle held. A reconstruction may have been missed.", "The values leave out spin–orbit coupling.", "The remaining notes are on the crystal's structure and ground state.", "Without a U, the gap in r²SCAN+rVV10 of a compound with moments on an open d shell can be several times too narrow.", "r²SCAN+rVV10 can choose the wrong magnetic order, or give one to a crystal that really has none."], "structure": {"cell": {"a": 7.976, "b": 11.46, "c": 11.642, "beta": 118.61}, "sites": [["Cr", "4e", 0.0027, 0.0001, 0.1739], ["Cr", "4e", 0.0181, 0.216, 0.506], ["Te", "4e", 0.2077, 0.6164, 0.2344], ["Te", "4e", 0.2119, 0.617, 0.9042], ["Te", "4e", 0.2169, 0.5938, 0.5701], ["Te", "4e", 0.2589, 0.174, 0.9323], ["Te", "4e", 0.2591, 0.1777, 0.2393], ["Te", "4e", 0.3037, 0.0524, 0.6004]], "relaxed_in": "r²SCAN+rVV10", "starting_structure": "a calculated one from the Materials Project", "slab": {"atoms": 128, "thickness_A": 28.0, "surface_cell": {"a": 11.46, "b": 11.64, "gamma": 90.0}}}, "values": {"surface_energy_J_per_m2": 0.17, "cleavage_energy_meV_per_A2": 21.2, "ionisation_energy_eV": 5.21, "electron_affinity_eV": 4.75, "ionisation_energy_hse06_eV": 5.39, "electron_affinity_hse06_eV": 4.53, "gap_at_face_eV": 0.46, "tensile_surface_stress_averaged_over_directions_N_per_m": 0.1, "outer_atoms_move_out_from_slab_middle_A": {"Te": 0.0}, "moment_within_spheres_of_topmost_atoms_μB": {"Cr": 3.12}, "their_moment_within_spheres_in_the_crystal_μB": {"Cr": 3.13}}, "ground_state": {"method": "r²SCAN+rVV10", "program": "dft", "energy_above_hull_meV_per_atom": 2, "magnetic_order": "antiferromagnetic"}, "run_times": {"this_property": ["The learned potential PET-OMat, first guess at the structure, which DFT may not use (64 atoms): 10 s on 4 vCPUs (AMD EPYC).", "The learned potential PET-OMat, screening and relaxations of candidate slabs, 2 runs: 3.1 min (at most 96 atoms, 3 faces) and 4.7 min (at most 129 atoms, 6 faces) on 16 vCPUs.", "r²SCAN+rVV10 relaxation in a fixed cell, 2 runs (4 k-points, spin-polarised, cell with vacuum): 3.4 min (64 atoms, 4 steps) and 6.5 min (128 atoms, 2 steps) on 16 vCPUs (Intel Xeon).", "r²SCAN+rVV10 single point, 4 runs (spin-polarised): from 52 s (64 atoms, 3×3×3 k-mesh) to 10 min (128 atoms, 9 k-points, cell with vacuum) on 16 vCPUs, summing to 16 min.", "r²SCAN+rVV10 single point with band energies, 3 runs (spin-polarised): from 33 s (64 atoms, 4 k-points, bands at 1 k-point) to 22 min (128 atoms, 9 k-points, bands at 12 k-points, cell with vacuum) on 16 vCPUs (Intel Xeon), summing to 24 min.", "HSE06 single point with band energies, 2 runs (64 atoms, 4 k-points, bands at 3 k-points, spin-polarised): 4.0 to 4.2 min each on 32 vCPUs (AMD EPYC).", "PBEsol+U single point, 6 runs (64 atoms, 2 k-points, spin-polarised): 35 s to 1.8 min each on 4 vCPUs, summing to 5.2 min.", "PBEsol+U search for the lowest filling of the orbitals (64 atoms, 2 k-points, spin-polarised, light settings): 36 s on 16 vCPUs (Intel Xeon).", "HSE06 single point (64 atoms, 4 k-points, spin-polarised, cell with vacuum): 14 min on 16 vCPUs (AMD EPYC).", "Together these used 24 vCPU-hours."]}}